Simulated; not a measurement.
{"formula": "La3Pt8Ga", "space_group": "R3m", "property": "Bader charges", "method": {"name": "r²SCAN, with Bader's analysis of the density", "program": "our DFT code", "known_error": "In our tests on over 100 crystals, our DFT code's and VASP's mean charges of an element differed by 0.01 e in the median, and by about 0.3 e at most, in perchlorates, where our DFT code's match a calculation with all the electrons."}, "notes": ["Sites are numbered by element in the order of the structure's list, and are given only where an element's atoms differ by 0.05 e or more.", "A Bader charge is not an oxidation state: in a salt it's usually smaller, and in an alloy it also counts how the atoms share the space.", "Our own script averages the atoms' charges, and gives any maximum of the density on a bond between two like atoms of a non-metal or metalloid to those atoms.", "Electrons between the atoms, as in an electride, count as an atom's unless the density has a maximum there.", "The values leave out spin–orbit coupling."], "structure": {"cell": {"a": 5.515, "c": 26.873}, "sites": [["La", "3a", 0, 0, 0], ["La", "3a", 0, 0, 0.1315], ["La", "3a", 0, 0, 0.5248], ["Pt", "3a", 0, 0, 0.3197], ["Pt", "3a", 0, 0, 0.8212], ["Pt", "9b", 0.164, 0.836, 0.4054], ["Pt", "9b", 0.1685, 0.8315, 0.9036], ["Ga", "3a", 0, 0, 0.6631]], "relaxed_in": "r²SCAN", "starting_structure": "a calculated one from the Alexandria database"}, "values": {"mean_charges_e": {"La": 1.62, "Pt": -0.65, "Ga": 0.34}, "charges_of_unlike_sites_e": {"Pt1": -0.55, "Pt2": -0.67, "Pt3": -0.71, "Pt4": -0.62}, "mean_basin_volumes_Å3": {"La": 19.6, "Pt": 20.0, "Ga": 17.2}}, "ground_state": {"method": "r²SCAN", "program": "our DFT code", "energy_above_hull_meV_per_atom": 59, "magnetic_order": "none"}, "run_times": {"this_property": ["Our DFT code, r²SCAN single point with Bader charges (12 atoms, 392 k-points): 48 s on 4 vCPUs (AMD EPYC)."]}}